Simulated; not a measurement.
{"formula": "AlVO4", "space_group": "P-1", "property": "point defect", "of": {"defect": "interstitial O"}, "method": {"name": "r²SCAN supercell at one k-point, searched from several starting structures in PBEsol, relaxed in VASP, given its energies by single points in our DFT code, corrected for its size, and set against HSE06's band edges", "program": "VASP 6.6.1 for the supercells' structures, with our DFT code for their energies, our DFT code for the band edges and the permittivity, and pydefect 0.10.1 for the correction", "known_error": "This sort of defect wasn't checked systematically, but donors' levels deeper than 0.1 eV were 0.4 eV from measured ones on average, and anion vacancies' 0.6 eV; formation energies were 0.5 eV off for Schottky and Frenkel pairs, nearly all in halides, and a like calculation of neutral oxygen vacancies was 0.8 eV off. All those tests but the oxygen vacancies' had VASP's energies for the supercells, and not our DFT code's. The cells weren't relaxed again in our DFT code, which would usually change the energies only slightly. A capture's relaxation and emission peak are more sensitive to that."}, "notes": ["Charges from +4 to −2 were calculated, in a supercell of 108 atoms whose images lie 10.7 Å apart. There, at one mean-value k-point, away from Γ, VASP relaxed 22 defect structures with PBEsol, and then, with r²SCAN, the best at each charge that the defect held. A relaxation stops, often at its first step in the second functional, once it is predicted to gain under 4 meV more in the first or 8 meV in the second, and that gain is counted. One that runs out of steps may have up to 50 meV left. The size correction (after Kumagai and Oba) uses a static permittivity of 7.8 to 9.4 by axis.", "The remaining notes are on the crystal's structure and ground state.", "In our tests on thirteen oxides of pentavalent V, the gap in r²SCAN was from 13% narrower than the measured one to 30% wider, and more often wider."], "values": {"host_band_gap_eV": 4.72, "stable_charges": [3, 2, 1, 0, -1, -2], "transition_levels": [{"charges": "+3/+2", "above_valence_band_eV": 0.33, "below_conduction_band_eV": 4.39}, {"charges": "+2/+1", "above_valence_band_eV": 0.47, "below_conduction_band_eV": 4.25}, {"charges": "+1/0", "above_valence_band_eV": 1.27, "below_conduction_band_eV": 3.45}, {"charges": "0/-1", "above_valence_band_eV": 2.62, "below_conduction_band_eV": 2.1}, {"charges": "-1/-2", "above_valence_band_eV": 2.71, "below_conduction_band_eV": 2.0}], "formation_energy_with_fermi_level_at_valence_band_top_eV": {"+3": 0.52, "+2": 0.85, "+1": 1.32, "0": 2.59, "-1": 5.21, "-2": 7.92}, "formation_energy_with_fermi_level_in_mid_gap_eV": 2.59, "growth_for_these_energies": {"favours_the_defect": "most", "chemical_potentials_from_elements_at_0_K_eV": {"O": -1.1}, "in_equilibrium_with": ["O₂ gas at 1000 K and 1 bar"]}, "opposite_growth": {"chemical_potentials_from_elements_at_0_K_eV": {"O": -1.98}, "in_equilibrium_with": ["solid Al₂O₃ from the Materials Project", "solid V₉O₁₇"], "adds_to_formation_energy_eV": 0.88}, "unpaired_electrons": {"+3": 1, "+2": 0, "+1": 1, "0": 0, "-1": 1, "-2": 0}, "capture_of_a_carrier": {"charge_before": -1, "captures": "hole", "zero_phonon_line_eV": 2.62, "relaxation_energy_eV": null, "mean_phonon_energy_meV": null, "huang_rhys_factor": null, "classical_barrier_to_nonradiative_capture_eV": null, "emission_peak_if_radiative_eV": null, "emission_width_at_300_K_eV": null}}, "structure": {"cell": {"a": 6.523, "b": 7.744, "c": 9.12, "alpha": 96.21, "beta": 107.21, "gamma": 101.43}, "sites": [["Al", "2i", 0.0372, 0.1926, 0.4924], ["Al", "2i", 0.2509, 0.8003, 0.0918], ["Al", "2i", 0.4609, 0.383, 0.7101], ["V", "2i", 0.0029, 0.4963, 0.7552], ["V", "2i", 0.196, 0.1002, 0.8438], ["V", "2i", 0.4831, 0.1997, 0.3751], ["O", "2i", 0.0426, 0.2007, 0.9255], ["O", "2i", 0.0492, 0.0233, 0.6427], ["O", "2i", 0.0492, 0.349, 0.3522], ["O", "2i", 0.1553, 0.3684, 0.6741], ["O", "2i", 0.1594, 0.5976, 0.9319], ["O", "2i", 0.2486, 0.6353, 0.2365], ["O", "2i", 0.2529, 0.7972, 0.5326], ["O", "2i", 0.2577, 0.935, 0.9342], ["O", "2i", 0.3546, 0.2267, 0.5239], ["O", "2i", 0.3582, 0.0093, 0.246], ["O", "2i", 0.4562, 0.2427, 0.8612], ["O", "2i", 0.4778, 0.3818, 0.2852]], "relaxed_in": "r²SCAN", "starting_structure": "a calculated one from the Materials Project"}, "ground_state": {"method": "r²SCAN", "program": "our DFT code", "energy_above_hull_meV_per_atom": 0, "magnetic_order": "none"}, "notes_on_the_results": {"notes": ["Aligned by the mean electrostatic potential, HSE06's valence-band top lies 0.73 eV below r²SCAN's, and its conduction-band bottom 0.53 eV above r²SCAN's, whose gap is 3.45 eV with the supercell's settings. Unless it is said below, a deep level stays put while those edges move, so its depth changes by that edge's shift.", "The formation energies and levels are from single points in our DFT code with r²SCAN, at the same k-point, on the structures that VASP relaxed: the perfect cell's and the defect's at charges of +3, +2, +1, 0, −1 and −2. The elements' energies are our DFT code's too, as the chemical potentials are. The structures, the spins, the orbitals that decide which states count and the relaxation that follows a capture are VASP's. So are r²SCAN's own gap and band edges above, and the energy by which the perfect crystal traps a carrier, which therefore compares only roughly with the energies here.", "At a charge of −2, it has 2 Al at 1.80 Å and 1 V at 2.01 Å. At a charge of −1, with one unpaired electron and 56% of the atoms' spin on one O, it has 2 Al at 1.90 Å and 2 V at 2.45 to 2.52 Å. At a charge of 0, it has 1 O at 1.50 Å and 1 Al at 1.81 Å, and one O atom has moved 0.8 Å away from it. At a charge of +1, with one unpaired electron and 85% of the atoms' spin on two O, it has 1 O at 1.35 Å. At a charge of +2, it has 2 O at 1.44 to 1.49 Å.", "From its element at 0 K, whatever else that would form, it costs 1.10 eV less.", "At a charge of −1 the defect can capture a hole from the valence-band top, which frees 2.62 eV. The energy that the atoms then give to phonons is uncertain, since before they move the captured carrier may lie partly in a band, so it isn't given, and nor is what follows from it. Any error in HSE06's gap passes into these energies. The hole is taken from its band's edge, though by this method it first traps itself in this crystal, by 0.53 eV, which would lower the zero-phonon line by as much.", "O₂ is taken as no richer than at 1000 K and 1 bar, and all else is at 0 K. With the Fermi level less than 0.76 eV below the conduction-band bottom its energy is below zero, so it would form until it had pushed the Fermi level back.", "The size correction reaches 1.8 eV, so the energy at a charge of +3 is less sure. The level (+3/+2) lies inside r²SCAN's own valence band, and would leave the gap if it moved with that edge to HSE06's. The level (+2/+1) lies inside r²SCAN's own valence band, and would leave the gap if it moved with that edge to HSE06's. By this method, the last hole at a charge of +3 and +2 is bound hardly more deeply, if at all, than one that traps itself in the perfect crystal, which gains 0.53 eV with its self-interaction avoided. So it may belong or pass to the host, and those charges may not be stable. The charges +2 and −1 are stable by 0.07 eV at most, which is within this method's error, so they may not all be stable. Its structure at a charge of +3 isn't described here, and may differ by bonds that are broken or made. Each charge's spin was chosen in PBEsol, at a k-point that splits degenerate levels, so a higher one may be the true one. Only its likeliest places were calculated, so a lower one may have been missed. Only the nearest neighbours are listed, so longer bonds may be left out. In such a compound of V, HSE06's gap may be too wide as well as too narrow, and the levels' depths err with it. The edges' error also passes into the formation energies of charged states, and of those with a shallow or localised carrier."]}, "run_times": {"this_property": ["Our DFT code, r²SCAN single point (36 atoms, 24 k-points): 8 s on 16 vCPUs (AMD EPYC).", "Our DFT code, r²SCAN single point, 7 runs (1 k-point): from 44 s (108 atoms) to 2.2 min (109 atoms, spin-polarised, charged cell) on 4 vCPUs (Intel Xeon), summing to 11 min.", "Our DFT code, HSE06 single point with band energies (36 atoms, 12 k-points, bands at 4 k-points): 3.2 min on 16 vCPUs (AMD EPYC).", "Our DFT code, r²SCAN single point with band energies (36 atoms, 60 k-points, bands at 4 k-points): 13 s on 16 vCPUs (AMD EPYC).", "Our DFT code, r²SCAN DFPT Γ-point phonons, permittivity and Born charges with their ground state (36 atoms, 24 k-points, further k-points of its own for the field's response): 1.7 min on 16 vCPUs (AMD EPYC).", "pydefect, finite-size charge corrections, 23 runs: 2 to 3 s each on 4 vCPUs, summing to 48 s.", "Its runs, timed or not, include those on the perfect crystal, and any on an element, but not those behind its hull of competing phases."]}}